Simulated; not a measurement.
{"formula": "Hf3Si", "space_group": "I4/mmm", "property": "surface energy and work function", "of": {"face": "(1 0 1)", "terminations": ["Hf, with Hf at 0.94 Å and Hf at 1.88 Å beneath it as cut", "Si, with Hf at 0.94 Å beneath it as cut"]}, "method": {"name": "r²SCAN on a slab", "program": "dft", "known_error": "In our r²SCAN tests, work functions were 0.2 eV too low on average and up to 0.7 (37 faces of 16 crystals), and five elements' mean surface energies within 21% of measurement; compounds' are untested."}, "notes": ["The surface stress is rough: in our test on one face of a metal, it went from 0.8 to 1.9 N/m with the mesh and the thickness.", "The cut breaks 28.9 Hf–Si (2.92 to 3.08 Å) and 19.3 Hf–Hf (2.92 to 3.08 Å) bonds per nm², for the two new faces together.", "The slab's two sides differ, so its energy and stress are their means, and any pair of numbers is in the order of the terminations.", "The slab is bare and stoichiometric. A learned potential (PET-OMat) chose its cut and starting positions, from which r²SCAN relaxed it, with its middle held. A reconstruction may have been missed, and no other thickness was tried.", "The values leave out spin–orbit coupling."], "caution": "Some of these results are doubtful; see the notes after them.", "values": {"mean_surface_energy_J_per_m2": 1.87, "work_function_eV": [3.36, 4.14], "mean_tensile_surface_stress_averaged_over_directions_N_per_m": 2.8, "outer_atoms_move_out_from_slab_middle_A": [{"Hf": -0.12}, {"Si": -0.33}]}, "structure": {"cell": {"a": 4.135, "c": 9.158}, "sites": [["Hf", "2a", 0, 0, 0], ["Hf", "4d", 0, 0.5, 0.25], ["Si", "2b", 0, 0, 0.5]], "relaxed_in": "r²SCAN", "starting_structure": "a guess, made by putting other elements into a known structure and scaling its cell", "slab": {"atoms": 16, "thickness_A": 15.1, "surface_cell": {"a": 4.14, "b": 5.43, "gamma": 112.4}}}, "ground_state": {"method": "r²SCAN", "program": "dft", "energy_above_hull_meV_per_atom": 323, "magnetic_order": "none"}, "notes_on_the_results": {"notes": ["Another cut of this face gives 1.81 J/m².", "Another cut of this face, which the learned potential puts about as low or lower, wasn't calculated to the end or failed a check.", "The remaining notes are on the crystal's structure and ground state.", "Another structure of this formula, one built by analogy with a form of Hf₃Ge, in space group P4_2/n, lies 284 meV per atom below the crystal."]}, "run_times": {"this_property": ["The learned potential PET-OMat, first guess at the structure, which DFT may not use (4 atoms): 9 s on 4 vCPUs (AMD EPYC).", "The learned potential PET-OMat, screening and relaxations of candidate slabs, 3 runs (at most 112 atoms): from 19 s (1 face) to 3.2 min (13 faces) on 16 vCPUs, summing to 4.1 min.", "r²SCAN relaxation in a fixed cell, 5 runs (cell with vacuum): from 17 s (12 atoms, 81 k-points, 5 steps) to 3.1 min (32 atoms, 35 k-points, 8 steps) on 16 vCPUs (AMD EPYC), summing to 6.4 min.", "r²SCAN single point, 4 runs: from 36 s (4 atoms, 2,940 k-points) to 67 s (4 atoms, 2,700 k-points) on 4 vCPUs (AMD EPYC), summing to 3.4 min.", "r²SCAN single point, 5 runs: from 26 s (8 atoms, 1,260 k-points) to 3.7 min (32 atoms, 70 k-points, cell with vacuum) on 16 vCPUs, summing to 7.6 min.", "Together these used 5.1 vCPU-hours.", "These runs were for 5 cuts of its faces together."]}}